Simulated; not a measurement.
{"formula": "NiZrBr6", "space_group": "P-31m", "property": "magnetic ground state among collinear orders", "method": {"name": "r²SCAN+U+rVV10 (U = 2.4 eV on Ni)", "program": "dft", "known_error": "On oxides and halides with a U in our tests, it told rightly whether a magnet has a net moment or is an antiferromagnet in 158 of 184, missed measured ordered moments by 0.3 μB on average, and gave an order to 10 of 11 that really have none. Its competing phases and elements may have used any of our builds. Put on one zero, their energies agreed within 0.13 meV per atom in nine of ten, but about one magnetic run in fifty ended in another state."}, "notes": ["The moments are spins alone, and a site's is that within a sphere whose radius is about 0.4 of its atom's shortest bond.", "In our tests on five chlorides and bromides, the gap in r²SCAN with a U was up to 1.5 eV too narrow."], "caution": "Some of these results are doubtful; see the notes after them.", "structure": {"cell": {"a": 6.578, "c": 6.271}, "sites": [["Ni", "1a", 0, 0, 0], ["Zr", "1b", 0, 0, 0.5], ["Br", "6k", 0.3148, 0, 0.2425]], "relaxed_in": "r²SCAN+U+rVV10 (U = 2.4 eV on Ni)", "starting_structure": "a calculated one from the Open Quantum Materials Database"}, "values": {"magnetic_order": "antiferromagnetic", "kind_of_order_is_decided_in_this_method": true, "net_moment_μB_per_formula_unit": 0.0, "site_moments_μB": {"Ni": [1.61, -1.61], "Br": [0.05, -0.05]}, "list_of_orders": [{"order": "the ground state's order (spins opposed in all of the Ni–Ni pairs at 6.27 Å and none at 6.58 Å)", "energy_meV_per_magnetic_atom": -1.4}, {"order": "spins opposed in none of the Ni–Ni pairs at 6.27 Å and 2/3 at 6.58 Å", "energy_meV_per_magnetic_atom": -1.2}, {"order": "spins opposed in all of the Ni–Ni pairs at 6.27 Å and 2/3 at 6.58 Å", "energy_meV_per_magnetic_atom": -0.1}, {"order": "parallel spins", "energy_meV_per_magnetic_atom": 0}]}, "ground_state": {"method": "r²SCAN+U+rVV10", "program": "dft", "energy_above_hull_meV_per_atom": 35}, "notes_on_the_results": {"notes": ["By their coarse meshes of k-points, the list's energies can be several meV off.", "Spins are opposed in all of the Ni–Ni pairs at 6.27 Å and in none at 6.58 Å. The spins form alternating (001) layers, 6.3 Å apart. With its spins parallel, the net moment is 2.00 μB per formula unit, which counts the spin outside the spheres too.", "This is the lowest state found from five collinear starts. The list's distances and energies, per Ni, are from rougher runs with fewer k-points, on the structure relaxed from parallel spins. With the full k-points, and relaxed only where that promised a gain, this state lies 1.4 meV per Ni below parallel spins. Relaxing this order promised next to no gain, so its structure is the one to which the parallel start relaxed. The list leaves out the state without moments, which lies at +1938."]}}